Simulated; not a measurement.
{"formula": "NaMnP2O7", "space_group": "P2_1", "property": "refractive index and optical absorption", "method": {"name": "r²SCAN+U by independent particles, moved to HSE06's gap, without excitons, local fields, phonons or spin–orbit coupling", "program": "dft", "known_error": "We have no test on magnets, and in our tests on 54 other crystals with direct gaps over 1.2 eV, it missed the refractive index measured below the gap by 3% on average."}, "notes": ["In a magnet one shift for all transitions is crude, and those within an ion's own shell, which colour many such crystals, are missing.", "The onsets share the error of HSE06's gap. In our tests on 44 magnetic insulators of 3d metals, HSE06 missed the measured gap, mostly an edge of absorption, by 0.7 eV on average, and was usually too wide.", "The remaining notes are on the crystal's structure and ground state.", "In our tests on oxides, the gap in r²SCAN with a U missed measured ones by 0.5 eV on average, and was about as often too wide as too narrow.", "r²SCAN+U can choose the wrong magnetic order, or give one to a crystal that really has none."], "structure": {"cell": {"a": 4.744, "b": 8.209, "c": 7.227, "beta": 109.67}, "sites": [["Na", "2a", 0.01, 0, 0.2465], ["Mn", "2a", 0.0101, 0.4201, 0.2293], ["P", "2a", 0.4036, 0.2275, 0.0149], ["P", "2a", 0.403, 0.1456, 0.6181], ["O", "2a", 0.2228, 0.3695, 0.0519], ["O", "2a", 0.215, 0.9912, 0.6076], ["O", "2a", 0.2647, 0.6062, 0.3255], ["O", "2a", 0.2633, 0.7377, 0.8661], ["O", "2a", 0.2802, 0.0612, 0.0271], ["O", "2a", 0.2882, 0.2411, 0.4313], ["O", "2a", 0.3652, 0.2632, 0.7866]], "relaxed_in": "r²SCAN+U (U = 1.7 eV on Mn)", "starting_structure": "a calculated one from the Open Quantum Materials Database"}, "values": {"refractive_index_at_long_wavelengths": 1.7, "electronic_permittivity": 2.91, "refractive_index_at_589_nm": 1.75, "refractive_index_at_589_nm_by_polarisation": {"at 9° from c": 1.69, "along b": 1.77, "nearly perpendicular to the bc plane": 1.79}, "birefringence_at_long_wavelengths": 0.075, "birefringence_at_589_nm": 0.094, "abbe_number": 18, "onset_of_direct_absorption_at_1_per_μm_eV": 3.27, "onset_above_band_gap_eV": 0.04, "onset_of_direct_absorption_at_10_per_μm_eV": 3.42, "direct_absorption_at_589_nm_per_μm": 0, "efficiency_of_an_ideal_solar_cell_0.5_μm_thick_by_direct_absorption_percent": 2.4}, "ground_state": {"method": "r²SCAN+U", "program": "dft", "energy_above_hull_meV_per_atom": 0, "magnetic_order": "ferromagnetic"}, "notes_on_the_results": {"notes": ["Every transition is moved up by 1.60 eV, which makes the least direct gap 3.24 eV, as in HSE06. That is also its band gap, to within 0.02 eV.", "The transition across r²SCAN+U's least direct gap, at Γ, is weak: its Kane energy 2|p|²/m is 0.01 eV, as a mean over polarisations. No transition at that point up to 3.0 eV higher has a mean Kane energy of 1 eV.", "Some polarisation reaches 1 per μm at 3.26 eV, and at 3.36 eV all of them do, a spread of 0.11 eV. The first polarisation lies along b and the last at 25° from c, 90° apart.", "Up to 10 eV, the mean ε₂, smoothed by 0.1 eV, has 6 peaks, of which the lowest in energy and the most prominent are 1.4 at 3.5 eV, 1.2 at 4.3 eV, 1.4 at 7.0 eV and 1.3 at 7.8 eV."]}, "run_times": {"this_property": ["HSE06 single point with band energies (22 atoms, 45 k-points, bands at 7 k-points, spin-polarised): 88 s on 16 vCPUs (AMD EPYC).", "r²SCAN+U single point with independent-particle optics (22 atoms, 144 k-points, 151 bands, k·p interpolation between the k-points, spin-polarised): 1.8 min on 16 vCPUs (Intel Xeon).", "r²SCAN+U single point with independent-particle optics (22 atoms, 144 k-points, 1 k-point for the optics, 41 empty bands, spin-polarised): 1.8 min on 16 vCPUs (Intel Xeon).", "Together these used 80 vCPU-minutes."]}}